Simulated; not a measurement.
{"formula": "C17H13ClN2O", "space_group": "P-1", "property": "relaxed structure and formation energy", "method": {"name": "r²SCAN+rVV10", "program": "dft", "known_error": "On molecular and organic crystals with hydrogen in our tests, none with a Hubbard U, it put 14 formation energies 0.1 eV per atom below their measured enthalpies, and made volumes 5% too small, on average. Its competing phases and elements may have used any of our builds. Put on one zero, their energies agreed within 0.13 meV per atom in nine of ten, but about one magnetic run in fifty ended in another state."}, "notes": ["The hull is built from a list of measured and predicted phases of these elements, in the same method. Most of those were relaxed by a learned potential and then loosely by DFT, which in a few left the potential's cell as it was.", "The formation energy leaves out zero-point energy, which matters with so much hydrogen, and in our tests those of compounds rich in N–H bonds lay 0.06 to 0.19 eV per atom below their measured enthalpies.", "The cohesive energy is relative to free atoms, and not to free molecules.", "An organic compound can lie far above the hull and still keep, since its bonds change only over high barriers.", "The groups are judged by their atoms' distances, and leave out bonds to metals.", "A label such as C1 counts that element's sites, in the structure's order.", "The formation energy is relative to graphite, H₂ molecules, O₂ molecules, N₂ molecules and Cl₂ molecules.", "Our list of phases has no other structure of this formula, so none was compared.", "In a crystal of molecules, the gap in r²SCAN+rVV10 was typically 35 to 45% narrower than by G₀W₀ in our tests."], "values": {"formation_energy_eV_per_atom": -0.027, "energy_above_hull_meV_per_atom": 274, "cohesive_energy_eV_per_atom": 5.18, "band_gap_eV": 2.53, "gap_is_direct": false, "least_direct_gap_eV": 2.65, "density_g_per_cm3": 1.39, "volume_Å3_per_atom": 10.39, "magnetic_order": "none", "covalent_groups_of_non_metals_per_formula_unit": {"C17H13ClN2O": 1}, "dimensions_of_bonding": 0, "is_polar": false, "nearest_neighbours_Å": {"H–O": 0.99, "H–N": 1.01, "C–H": 1.08, "C–N": 1.29, "C–C": 1.37, "C–Cl": 1.74}, "neighbours": {"C1, C2 and C12": "3 C at 1.40 to 1.47 Å", "C3, C4, C5, C7, C8, C9, C10, C11, C14, C15 and C17": "1 H at 1.08 to 1.09 Å and 2 C at 1.37 to 1.41 Å (C–C–C 118 to 121°)", "C6": "2 C at 1.38 and 1.43 Å and 1 N at 1.41 Å", "C13": "2 N at 1.29 and 1.37 Å and 1 C at 1.47 Å", "C16": "2 C at 1.38 and 1.39 Å (122° apart) and 1 Cl at 1.74 Å", "H1, H2, H3, H4, H6, H7, H8, H9, H10, H11 and H13": "1 C at 1.08 to 1.09 Å", "H5": "1 N at 1.01 Å, with 1 O to the side at 2.15 Å (N–H···O 104°)", "H12": "1 O at 0.99 Å, facing 1 N at 1.78 Å (O–H···N 153°)", "O": "1 H at 0.99 Å and 1 N at 1.40 Å", "N1": "1 H at 1.01 Å and 2 C at 1.37 and 1.41 Å (C–N–C 124°)", "N2": "1 C at 1.29 Å and 1 O at 1.40 Å (C–N–O 113°)", "Cl": "1 C at 1.74 Å"}, "lowest_mixture_of_other_formulas": [{"formula": "C", "share_of_atoms": 0.471}, {"formula": "NH3·H2O", "space_group": "Pbca", "share_of_atoms": 0.206, "formation_energy_eV_per_atom": -0.675}, {"formula": "NH4Cl", "space_group": "P-43m", "share_of_atoms": 0.176, "formation_energy_eV_per_atom": -0.706, "structure_is_from": "the Materials Project"}, {"formula": "CH4", "space_group": "I-43m", "share_of_atoms": 0.147, "formation_energy_eV_per_atom": -0.258, "structure_is_from": "the Materials Project"}], "energy_above_that_mixture_meV_per_atom": 274}, "structure": {"cell": {"a": 7.511, "b": 8.641, "c": 11.752, "alpha": 103.24, "beta": 93.16, "gamma": 106.31}, "sites": [["C", "2i", 0.0097, 0.1429, 0.1606], ["C", "2i", 0.017, 0.0075, 0.2096], ["C", "2i", 0.119, 0.0506, 0.7192], ["C", "2i", 0.0985, 0.3432, 0.5239], ["C", "2i", 0.1038, 0.436, 0.638], ["C", "2i", 0.142, 0.7898, 0.8187], ["C", "2i", 0.1497, 0.2018, 0.0919], ["C", "2i", 0.1616, 0.9341, 0.1852], ["C", "2i", 0.2605, 0.9803, 0.6991], ["C", "2i", 0.2513, 0.2922, 0.4887], ["C", "2i", 0.2732, 0.8508, 0.7498], ["C", "2i", 0.2645, 0.4804, 0.7187], ["C", "2i", 0.2673, 0.564, 0.8432], ["C", "2i", 0.2876, 0.127, 0.0696], ["C", "2i", 0.293, 0.9915, 0.1158], ["C", "2i", 0.4104, 0.3387, 0.5698], ["C", "2i", 0.4208, 0.4343, 0.6834], ["H", "2i", 0.018, 0.5291, 0.3346], ["H", "2i", -0.0264, 0.3075, 0.4613], ["H", "2i", 0.1094, 0.1514, 0.6813], ["H", "2i", 0.1488, 0.3067, 0.0562], ["H", "2i", 0.1497, 0.6948, 0.9631], ["H", "2i", 0.1663, 0.8309, 0.2224], ["H", "2i", 0.2469, 0.2177, 0.4003], ["H", "2i", 0.3663, 0.0257, 0.6455], ["H", "2i", 0.3902, 0.8016, 0.7367], ["H", "2i", 0.3922, 0.1724, 0.0153], ["H", "2i", 0.4021, 0.9331, 0.0974], ["H", "2i", 0.4603, 0.5782, 0.0767], ["H", "2i", 0.4519, 0.5281, 0.256], ["O", "2i", 0.3613, 0.6089, 0.0356], ["N", "2i", 0.1582, 0.6661, 0.8753], ["N", "2i", 0.3645, 0.5234, 0.9194], ["Cl", "2i", 0.3993, 0.7279, 0.4713]], "relaxed_in": "r²SCAN+rVV10", "before_relaxation": {"source": "a measured one from the Crystallography Open Database", "space_group": "P-1", "cell": {"a": 7.722, "b": 8.704, "c": 11.916, "alpha": 104.1, "beta": 93.81, "gamma": 103.87}, "sites": [["C", "2i", 0.0094, 0.1459, 0.1617], ["C", "2i", 0.0212, 0.0137, 0.2094], ["C", "2i", 0.1098, 0.0424, 0.7234], ["C", "2i", 0.1095, 0.3413, 0.5274], ["C", "2i", 0.1109, 0.4334, 0.6398], ["C", "2i", 0.141, 0.7882, 0.8186], ["C", "2i", 0.1434, 0.2034, 0.0966], ["C", "2i", 0.1666, 0.9431, 0.1861], ["C", "2i", 0.2475, 0.9738, 0.7043], ["C", "2i", 0.2574, 0.2915, 0.4932], ["C", "2i", 0.2651, 0.8469, 0.7534], ["C", "2i", 0.2659, 0.477, 0.719], ["C", "2i", 0.2685, 0.5629, 0.8426], ["C", "2i", 0.2802, 0.1301, 0.0764], ["C", "2i", 0.291, 0.9988, 0.1216], ["C", "2i", 0.4108, 0.3367, 0.5718], ["C", "2i", 0.417, 0.4307, 0.6836], ["H", "2i", 0.004, 0.5293, 0.3331], ["H", "2i", 0.0061, 0.3126, 0.474], ["H", "2i", 0.1014, 0.1283, 0.6916], ["H", "2i", 0.1389, 0.2921, 0.067], ["H", "2i", 0.1615, 0.7043, 0.956], ["H", "2i", 0.1762, 0.856, 0.2162], ["H", "2i", 0.2541, 0.2279, 0.4177], ["H", "2i", 0.3317, 0.0111, 0.6581], ["H", "2i", 0.3626, 0.8024, 0.7411], ["H", "2i", 0.367, 0.1681, 0.032], ["H", "2i", 0.3847, 0.9497, 0.1071], ["H", "2i", 0.4478, 0.5969, 0.0751], ["H", "2i", 0.4772, 0.5369, 0.2647], ["O", "2i", 0.3583, 0.6113, 0.0325], ["N", "2i", 0.1596, 0.6654, 0.8742], ["N", "2i", 0.365, 0.5228, 0.9168], ["Cl", "2i", 0.4023, 0.7277, 0.4692]]}}, "measured": ["Measured at 298 K: a = 7.722 Å, b = 8.704 Å, c = 11.916 Å, α = 104.10°, β = 93.81° and γ = 103.87° (Acta Crystallographica E, 2006; COD 2211315). The relaxed volume is 5.5% smaller. In the measured cell, the relaxed fractional coordinates put every atom but H within 0.13 Å of its measured place, and every H within 0.33 Å. A measured place of H is often rough, above all where it was found with X-rays, which hardly see H and put it too near the atom that it is bonded to."], "notes_on_the_results": {"notes": ["DFT reaches this structure both by itself and after a learned potential has taken the relaxation's first steps. No distortion of lower symmetry was looked for, except any that an order of spins or orbitals brings, so the crystal may be unstable against one.", "Its volume ends 5% smaller than in the measured structure from which it began. The calculation leaves out thermal and zero-point expansion.", "The strongest bonds, judged by their lengths, form separate C₁₇H₁₃ON₂Cl groups, and the shortest contact between those is H–N at 1.78 Å. Between atoms other than H it is O–N at 2.70 Å.", "No moments survive from a start with parallel spins.", "The band gap is indirect, from the zone-boundary point k = (0.5, −0.5, 0.5) to the zone-boundary point k = (0, 0, 0.5). The least direct gap lies at the zone-boundary point k = (0, 0.5, 0). Here k is in the reciprocal axes of the conventional cell."]}, "run_times": {"relaxation_and_ground_state": ["The learned potential PET-MAD, first guess at the structure, which DFT may not use (68 atoms): 67 s on 4 vCPUs (AMD EPYC).", "r²SCAN+rVV10 single point, 2 runs (68 atoms, 18 k-points, spin-polarised): 18 to 21 s each on 16 vCPUs (AMD EPYC).", "r²SCAN+rVV10 relaxation, 4 runs (68 atoms): from 13 s (18 k-points, 2 steps) to 46 s (18 k-points, 14 steps) on 16 vCPUs (AMD EPYC), summing to 1.9 min.", "r²SCAN+rVV10 single point with band energies, 3 runs (68 atoms, 18 k-points): from 17 s (bands at 15 k-points) to 37 s (bands at 96 k-points) on 16 vCPUs (AMD EPYC), summing to 83 s.", "Together these used 67 vCPU-minutes."]}}